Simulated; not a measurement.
{"formula": "SrRh2B2", "space_group": "Fddd", "property": "optical response and colour of a metal", "method": {"name": "r²SCAN", "program": "dft", "known_error": "In our tests on 21 metals, its reflectance near 633 nm missed the measured one by 4 percentage points in the median, but by 19 to 28 in copper, TiN and AuAl₂, and in an earlier test by 38 in VN."}, "notes": ["The spectrum is that of independent particles, without local fields or spin–orbit coupling. The free electrons' damping isn't calculated, but taken as 0.1 eV. The transitions between bands are smeared by 0.1 eV, and their lifetimes, which would smooth peaks and dips, are left out.", "A reflectance is a flat surface's at normal incidence, and the colour is that of its mirror reflection in daylight. They and ε are means over polarisations. The film is free-standing and has that mean ε, and the sunlight is AM1.5G. The sphere is far smaller than the wavelength, and a value for a range is a mean over photon energy. The dip is the lowest clear local minimum from 390 to 750 nm, and its place is only rough.", "The lowest plasmon is taken as the first energy at which ε₁ rises through zero with an ε₂ under 2, or under 5 if that zero is sharp. The strongest peak of energy loss can lie far higher. Over 8 eV ε₁ often grazes zero, so the plasmon can be many eV wide, and another zero could have counted. Its energy hasn't been tested against measurement."], "caution": "The crystal's structure or ground state is in some doubt; see the notes after the results.", "structure": {"origin_choice": 2, "cell": {"a": 6.034, "b": 9.396, "c": 10.639}, "sites": [["Sr", "8a", 0.125, 0.125, 0.125], ["Rh", "16g", 0.125, 0.125, 0.4943], ["B", "16f", 0.125, 0.4532, 0.125]], "relaxed_in": "r²SCAN", "starting_structure": "a measured one from the Crystallography Open Database"}, "values": {"unscreened_plasma_energy_of_free_electrons_eV": 2.37, "least_unscreened_plasma_energy_over_polarisations_eV": 1.78, "polarisation_of_plasmon_and_onset": "along a", "lowest_plasmon_eV": 12.89, "interband_onset_eV": null, "reflectance_percent": {"450 nm": 47, "550 nm": 50, "633 nm": 46, "650 nm": 45}, "permittivity_at_633_nm": {"ε1": 9.9, "ε2": 17}, "dip_in_reflectance": {"wavelength_nm": 670, "reflectance_percent": 44}, "interband_ε2": {"0.5 eV": 33, "0.75 eV": 26, "1 eV": 31, "1.25 eV": 19, "1.5 eV": 14, "2 eV": 19, "3 eV": 13, "5 eV": 5.6}, "colour_CIELAB": {"L*": 75, "a*": -2, "b*": 2, "C*": 3}, "sunlight_absorbed_by_an_opaque_piece_percent": 51, "daylight_through_a_10_nm_film_percent": 24, "width_of_hyperbolic_range_eV": 0.01, "absorption_of_a_small_sphere_in_water_um2_per_um3": {"400 to 700 nm": 15, "700 to 1350 nm": 6.1}, "mean_interband_ε2_from_800_to_2500_nm": 24}, "ground_state": {"method": "r²SCAN", "program": "dft", "energy_above_hull_meV_per_atom": 0, "magnetic_order": "none"}, "notes_on_the_results": {"notes": ["The free electrons' plasma energy is 2.37 eV (2.7 along a, 2.5 along b and 1.8 along c). The plasmon is given for light polarised along a, where the crystal conducts best. That polarisation's ε₁ first rises through zero at 0.52 eV, but with an ε₂ of 19 that is too damped to count as a plasmon. The lowest zero that is sharp, or has little loss, is the plasmon at 12.89 eV.", "Up to 8 eV, the mean ε₂ of the transitions between bands has local peaks of 34 at 0.6 eV and 20 at 2.1 eV. For light polarised along a, the ε₂ of the transitions between bands is already over 1 at 0.3 eV, the lowest energy that is looked at, so no onset is given. A clear window, in which it stays under 1 just above the plasmon, is looked for only where the plasmon lies under 5 eV.", "At 633 nm, depending on the polarisation, it reflects 42% along a, 51% along b and 45% along c, a contrast of 8 points by the unrounded values.", "The absorption of a small sphere of it in water has no strong, clear peak between 0.5 and 5 eV, but rises to 68 μm² per μm³ by 5 eV. The sphere's plasmon needs ε₁ near −3.5 and a small ε₂.", "From 3.85 eV to 5.24 eV, ε₁ is negative for one polarisation and positive for another, and that is the widest of several such stretches. But to count as hyperbolic it has to be larger in size than ε₂ in both, and no such range is 0.05 eV wide. Within that stretch it comes nearest at 4.87 eV, where ε is −0.25 + 5.0i along a, 0.90 + 6.8i along b and −0.72 + 5.5i along c.", "The remaining notes are on the crystal's structure and ground state.", "Learned potentials relaxed some other structures of this formula and put them higher, and DFT didn't calculate them, so one may still be lower."]}, "run_times": {"this_property": ["r²SCAN single point with independent-particle optics (10 atoms, 384 k-points, 77 empty bands): 13 min on 4 vCPUs (AMD EPYC)."]}}